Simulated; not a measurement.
{"material": "amorphous SiO₂/largely crystalline HfO₂ with an oxide layer of 75% Li and 25% V", "family": "dipole layers between amorphous silica and largely crystalline hafnia", "design": {"dopant": "V", "codopant": "Li", "share": 75}, "added_cations_1e14_per_cm2": {"Li": 5.44, "V": 1.81}, "method": "Learned potentials made this structure. NEP89 quenched the two films, and PET-MAD relaxed them, and then, with every mass set to 25 u, melted the middle of the stack at 5000 K, held it at 3200 K for 4.5 ps, cooled it to 1400 K in 9 ps and then to 100 K, and relaxed it. r²SCAN at 500 eV (PAW, Γ point, dipole correction) then relaxed it for up to 12 steps, towards 0.12 eV/Å. Atoms tagged 0 stayed where the potentials put them, and those tagged 2 moved as one body. The undoped stacks' and crystalline oxides' values were calculated beforehand in the DFT code, with the same PAW files. A threshold shift is the vacuum step of a blank, which is the same stack with a layer of HfO₂, less this stack's.", "check_against_measurements": "This method missed its check: for six elements, differences between mean shifts were 0.32 V off, where 0.25 was allowed and predicting no change gives 0.44. That supports a large change's direction, and not its size. The other quantities are unchecked. No measured shift was compared for Li. No measured shift was compared for V.", "limits": "There is no silicon channel, gate metal or fixed charge, and the layer was put at the interface by hand. The potentials have no explicit long-range electrostatics. PET-MAD's energies favour large dipoles more than r²SCAN's do, so it probably exaggerates differences between layers. The slab's free faces can set its gap. The melt's height is fixed by an assumed volume for each oxide, which the added thickness mostly repeats.", "note": "This is one small glass. Its step scatters from glass to glass by 0.6 to 1.2 V, depending on the layer, so only the mean of many is a prediction. A state's shares are as the DFT code divides it among the atoms, and another division would give other shares.", "zero_of_the_shifts": "The blank only adds HfO₂ to HfO₂, which should shift nothing, yet its vacuum step lies 0.26 ± 0.05 V from that of the stack with no layer, for an unknown cause. So the zero of these shifts is unsure by about that much, and those from the blank were mostly more negative than the measured ones.", "threshold_shift_of_all_cells_V": {"mean": -0.813, "standard_error": 0.087, "cells": 126, "mean_from_the_stack_with_no_layer": -0.547}, "r2SCAN": {"vacuum_step_hafnia_less_silica_eV": -0.201, "slab_gap_eV": 2.71, "highest_filled_state_shares": {"O": 0.95, "Si": 0.0, "Hf": 0.05, "Li": 0.0, "V": 0.0}, "lowest_empty_state_shares": {"O": 0.27, "Si": 0.0, "Hf": 0.06, "Li": 0.0, "V": 0.67}, "threshold_shift_V": -1.261, "largest_force_left_eV_per_angstrom": 0.08, "dopants": {"Li": {"effective_coordination_number": 2.87, "oxygen_bond_angstrom": 1.928, "share_of_its_oxygens_on_Si": 0.83, "share_of_its_oxygens_on_Hf": 0.39}, "V": {"effective_coordination_number": 3.76, "oxygen_bond_angstrom": 1.708, "share_of_its_oxygens_on_Si": 0.0, "share_of_its_oxygens_on_Hf": 1.0}}, "Si_O_Si_bridges": 40, "oxygens_on_one_Si": 16, "O_O_bonds": 0}, "structure_from_the_learned_potentials": {"cell_angstrom": [10.5, 10.5, 28.0], "elements": "O Si O O O O O O O O O O O Si Si Si O O Si Si O O O O Si Si O Si Si O Si O Si O O O O Si O Si Si O O O Si O O O O O Si O O O O O O O Si O Si O Si O O Si Si Si Si O O O Hf O O Hf Hf O O O O O O O O O O O O Hf O O O Hf O Hf O O O O O O Hf O Hf O O Hf Hf Hf O O Hf O O O Hf Hf O O O O Hf O Hf Hf O Hf O Hf O Hf O O Hf Hf O O O Hf O O O Hf Li V Li O O O O V Li Li O Li Li O O O", "tags": "0110011100010000110011011111000110010011100000101001011000011110001100111112112222211121222111121121222111221121222211221121212211222112221112121111111111111111", "positions_angstrom": [[9.02, 7.674, 5.941], [9.175, 0.281, 13.894], [3.111, 6.04, 10.754], [6.569, 7.898, 8.551], [5.704, 0.952, 7.593], [2.657, 8.432, 12.219], [8.579, 7.696, 10.344], [4.363, 8.273, 10.423], [7.184, 9.766, 6.003], [5.627, 4.313, 5.375], [6.888, 3.154, 7.26], [2.448, 1.77, 9.487], [9.786, 10.264, 5.901], [10.114, 6.482, 6.279], [3.222, 9.884, 6.221], [6.782, 3.162, 5.631], [0.51, 1.718, 16.069], [0.227, 7.703, 12.906], [4.653, 4.762, 6.641], [9.652, 3.538, 5.916], [5.621, 6.026, 10.165], [0.602, 6.328, 10.309], [3.261, 10.345, 7.773], [5.504, 2.76, 9.642], [4.538, 6.762, 11.086], [1.97, 5.965, 9.481], [1.999, 9.604, 9.86], [8.507, 7.898, 14.849], [9.175, 4.836, 8.538], [6.327, 1.685, 5.141], [5.993, 0.391, 6.069], [7.092, 9.845, 10.164], [3.13, 9.255, 10.949], [0.166, 2.249, 5.774], [3.303, 5.57, 6.216], [0.869, 4.575, 12.214], [5.41, 5.811, 7.607], [2.508, 6.942, 6.633], [5.996, 10.443, 12.623], [6.111, 2.766, 11.188], [7.902, 8.632, 9.318], [2.224, 7.022, 8.226], [3.272, 8.268, 6.141], [9.987, 6.098, 7.871], [8.67, 9.215, 6.432], [1.891, 0.118, 5.6], [8.643, 10.319, 12.371], [4.352, 3.371, 7.477], [6.684, 4.17, 11.6], [10.084, 5.055, 5.469], [0.534, 0.724, 6.303], [9.769, 4.169, 9.901], [1.067, 7.062, 5.922], [3.905, 0.135, 11.197], [5.164, 6.486, 12.548], [8.748, 9.251, 8.053], [8.274, 3.358, 5.06], [9.363, 3.619, 7.499], [5.638, 2.512, 8.066], [4.92, 2.287, 12.204], [7.256, 0.144, 11.602], [2.008, 6.326, 13.87], [10.328, 5.124, 11.106], [4.597, 10.316, 5.501], [0.81, 0.624, 7.933], [6.348, 6.304, 8.806], [4.531, 0.728, 12.582], [1.742, 7.895, 13.438], [2.168, 0.381, 8.823], [7.698, 5.417, 8.802], [7.311, 1.695, 11.163], [1.992, 4.476, 8.977], [0.175, 7.894, 17.307], [8.114, 7.266, 13.413], [6.859, 5.866, 18.377], [1.906, 0.877, 22.508], [1.691, 10.341, 18.823], [7.305, 7.433, 15.778], [3.655, 7.276, 22.939], [3.655, 10.083, 22.88], [7.154, 10.085, 22.888], [7.157, 2.026, 22.938], [3.656, 4.833, 22.885], [7.109, 0.787, 18.321], [3.547, 9.221, 19.285], [3.94, 5.896, 18.458], [8.895, 4.88, 20.932], [1.529, 3.978, 17.06], [8.904, 7.601, 21.124], [8.904, 0.879, 22.51], [5.404, 10.128, 20.926], [0.278, 0.452, 13.827], [1.965, 8.855, 14.677], [0.028, 5.798, 13.762], [4.188, 0.94, 17.91], [1.906, 6.128, 22.512], [5.806, 1.434, 15.537], [7.181, 3.589, 19.356], [8.894, 10.128, 20.926], [8.859, 3.485, 17.0], [7.153, 4.836, 22.893], [5.404, 4.88, 20.931], [5.406, 0.878, 22.512], [3.139, 2.004, 15.766], [5.344, 4.553, 18.783], [7.247, 8.942, 19.384], [3.655, 2.024, 22.938], [0.156, 3.464, 21.412], [7.02, 5.601, 12.898], [2.098, 4.962, 18.763], [1.903, 4.875, 20.93], [1.559, 6.691, 17.906], [3.657, 8.713, 21.409], [1.906, 2.349, 21.12], [5.406, 7.601, 21.126], [1.903, 10.124, 20.925], [1.854, 0.301, 15.032], [8.771, 4.744, 18.789], [0.153, 10.083, 22.878], [0.156, 7.276, 22.938], [5.507, 8.563, 17.545], [8.928, 9.09, 17.402], [0.156, 8.713, 21.408], [9.918, 7.152, 15.399], [7.155, 3.469, 21.415], [8.824, 10.476, 18.833], [7.157, 7.277, 22.94], [3.656, 3.464, 21.412], [0.132, 4.098, 19.269], [7.346, 2.841, 15.629], [0.157, 2.024, 22.937], [8.904, 6.13, 22.515], [5.408, 2.351, 21.126], [5.508, 3.479, 16.969], [7.327, 7.673, 17.718], [5.406, 6.129, 22.516], [8.906, 2.352, 21.124], [0.154, 4.834, 22.883], [9.269, 6.574, 18.077], [5.474, 10.064, 18.784], [3.592, 3.544, 19.307], [1.905, 7.598, 21.122], [0.066, 0.996, 18.837], [7.155, 8.718, 21.412], [9.214, 8.158, 11.964], [0.147, 3.292, 16.374], [3.346, 3.3, 9.27], [1.474, 9.742, 16.938], [9.113, 5.433, 12.167], [7.099, 4.376, 14.446], [0.332, 8.893, 19.224], [4.576, 1.98, 16.584], [0.978, 2.935, 9.176], [2.62, 5.134, 12.491], [8.404, 1.593, 14.507], [3.761, 7.684, 18.024], [5.352, 9.451, 9.196], [10.432, 4.125, 14.904], [8.775, 9.482, 14.768], [3.457, 0.508, 13.732]]}, "structure_after_r2SCAN": {"cell_angstrom": [10.5, 10.5, 28.0], "elements": "O Si O O O O O O O O O O O Si Si Si O O Si Si O O O O Si Si O Si Si O Si O Si O O O O Si O Si Si O O O Si O O O O O Si O O O O O O O Si O Si O Si O O Si Si Si Si O O O Hf O O Hf Hf O O O O O O O O O O O O Hf O O O Hf O Hf O O O O O O Hf O Hf O O Hf Hf Hf O O Hf O O O Hf Hf O O O O Hf O Hf Hf O Hf O Hf O Hf O O Hf Hf O O O Hf O O O Hf Li V Li O O O O V Li Li O Li Li O O O", "tags": "0110011100010000110011011111000110010011100000101001011000011110001100111112112222211121222111121121222111221121222211221121212211222112221112121111111111111111", "positions_angstrom": [[9.02, 7.674, 5.941], [9.134, 0.529, 13.891], [3.078, 6.213, 10.83], [6.569, 7.898, 8.551], [5.704, 0.952, 7.593], [2.737, 8.577, 12.32], [8.522, 7.779, 10.412], [4.381, 8.399, 10.437], [7.184, 9.766, 6.003], [5.627, 4.313, 5.375], [6.888, 3.154, 7.26], [2.47, 1.787, 9.448], [9.786, 10.264, 5.901], [10.114, 6.482, 6.279], [3.222, 9.884, 6.221], [6.782, 3.162, 5.631], [0.463, 2.159, 16.042], [0.235, 8.058, 12.915], [4.653, 4.762, 6.641], [9.652, 3.538, 5.916], [5.543, 6.072, 10.133], [0.579, 6.43, 10.286], [3.261, 10.345, 7.773], [5.494, 2.829, 9.629], [4.541, 6.885, 11.086], [1.982, 6.036, 9.54], [2.012, 9.648, 9.904], [8.489, 8.156, 14.946], [9.175, 4.836, 8.538], [6.327, 1.685, 5.141], [5.993, 0.391, 6.069], [7.088, 9.936, 10.146], [3.154, 9.367, 11.011], [0.166, 2.249, 5.774], [3.303, 5.57, 6.216], [0.803, 4.818, 12.302], [5.41, 5.811, 7.607], [2.508, 6.942, 6.633], [6.004, 10.592, 12.61], [6.105, 2.888, 11.176], [7.876, 8.68, 9.331], [2.224, 7.022, 8.226], [3.272, 8.268, 6.141], [9.987, 6.098, 7.871], [8.67, 9.215, 6.432], [1.891, 0.118, 5.6], [8.652, 10.532, 12.346], [4.352, 3.371, 7.477], [6.663, 4.296, 11.592], [10.084, 5.055, 5.469], [0.534, 0.724, 6.303], [9.799, 4.235, 9.921], [1.067, 7.062, 5.922], [3.889, 0.266, 11.238], [5.236, 6.678, 12.525], [8.748, 9.251, 8.053], [8.274, 3.358, 5.06], [9.363, 3.619, 7.499], [5.638, 2.512, 8.066], [4.923, 2.425, 12.191], [7.25, 0.28, 11.57], [1.883, 6.603, 13.979], [10.305, 5.253, 11.118], [4.597, 10.316, 5.501], [0.81, 0.624, 7.933], [6.348, 6.304, 8.806], [4.531, 0.878, 12.611], [1.728, 8.173, 13.53], [2.168, 0.381, 8.823], [7.698, 5.417, 8.802], [7.306, 1.823, 11.103], [2.049, 4.524, 9.111], [0.062, 8.316, 17.402], [8.309, 7.278, 13.577], [6.748, 6.32, 18.449], [1.782, 1.371, 22.566], [1.57, 10.803, 18.88], [7.237, 7.774, 15.835], [3.531, 7.77, 22.998], [3.531, 10.577, 22.938], [7.03, 10.579, 22.946], [7.033, 2.52, 22.996], [3.532, 5.328, 22.944], [7.026, 1.236, 18.312], [3.436, 9.706, 19.326], [3.835, 6.334, 18.477], [8.772, 5.374, 20.99], [1.46, 4.402, 17.113], [8.78, 8.096, 21.182], [8.781, 1.374, 22.568], [5.28, 10.622, 20.985], [0.235, 0.71, 13.882], [1.948, 9.173, 14.739], [-0.127, 6.164, 13.762], [4.129, 1.408, 17.922], [1.782, 6.622, 22.57], [5.76, 1.808, 15.574], [7.063, 4.046, 19.412], [8.771, 10.623, 20.984], [8.777, 3.848, 17.062], [7.03, 5.33, 22.952], [5.281, 5.374, 20.989], [5.283, 1.373, 22.57], [3.076, 2.38, 15.722], [5.229, 4.994, 18.816], [7.134, 9.409, 19.431], [3.531, 2.518, 22.996], [0.032, 3.959, 21.47], [7.051, 5.741, 12.864], [1.993, 5.407, 18.828], [1.779, 5.37, 20.988], [1.455, 7.162, 18.047], [3.534, 9.208, 21.467], [1.782, 2.844, 21.179], [5.282, 8.095, 21.185], [1.779, 10.619, 20.983], [1.826, 0.627, 15.084], [8.648, 5.183, 18.845], [0.029, 10.578, 22.936], [0.032, 7.77, 22.996], [5.408, 9.026, 17.584], [8.818, 9.536, 17.43], [0.032, 9.207, 21.466], [9.923, 7.535, 15.512], [7.032, 3.964, 21.473], [8.721, 10.919, 18.875], [7.033, 7.772, 22.999], [3.532, 3.959, 21.47], [0.012, 4.545, 19.314], [7.345, 3.092, 15.666], [0.033, 2.519, 22.995], [8.78, 6.624, 22.573], [5.284, 2.846, 21.184], [5.392, 3.897, 16.994], [7.207, 8.121, 17.771], [5.283, 6.623, 22.574], [8.782, 2.847, 21.182], [0.03, 5.328, 22.941], [9.151, 7.027, 18.154], [5.368, 10.52, 18.829], [3.479, 4.002, 19.368], [1.782, 8.093, 21.181], [-0.049, 1.46, 18.834], [7.031, 9.213, 21.47], [9.245, 8.444, 11.956], [0.074, 3.701, 16.446], [3.387, 3.316, 9.297], [1.409, 10.195, 16.979], [9.039, 5.594, 12.088], [7.069, 4.577, 14.435], [0.193, 9.383, 19.283], [4.503, 2.408, 16.575], [1.03, 2.996, 9.332], [2.523, 5.396, 12.657], [8.368, 1.845, 14.504], [3.642, 8.139, 18.034], [5.339, 9.498, 9.152], [10.286, 4.569, 14.997], [8.658, 9.733, 14.722], [3.476, 0.734, 13.782]]}, "run_times": ["melt and quench of 2 cells with the learned potential PET-MAD, 64 runs (160 atoms): 2,052 to 5,844 s each on 4 vCPUs (AMD EPYC, Intel Xeon).", "r²SCAN relaxation, 127 runs (160 atoms): 99 to 671 s each on 16 vCPUs (AMD EPYC, Intel Xeon).", "HSE06 single point, 4 runs (160 atoms): 463 to 882 s each on 16 vCPUs (AMD EPYC, Intel Xeon)."]}